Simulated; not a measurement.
{"formula": "BaCrF5", "space_group": "P2_12_12_1", "property": "phonon spectrum", "method": {"name": "harmonic phonons by finite displacements in r²SCAN+U", "program": "The DFT code for the forces and phonopy 4.13 for the interpolation, with our own scripts for the force constants and sums", "known_error": "In our tests of r²SCAN on magnetic insulators, mostly with a U, the highest optical frequency at Γ, without any longitudinal shift, was typically 1% from the measured one and at worst 35% (17 crystals), and the entropy, which lacks the spins' part, up to 22% too low (4)."}, "notes": ["The force constants are from frozen waves at 8 distinct wavevectors, on a superlattice that is at least 9 Å across.", "The LO–TO splitting is from Born charges and ε∞ found by perturbation theory with PBEsol+U, on the crystal as relaxed in PBEsol+U, with a U of 2.8 eV on Cr, so the longitudinal modes and the highest frequency are less sure than the rest.", "The optical frequencies at Γ are without the shift of the longitudinal modes.", "On a superlattice under 10 Å across the displacements may be off by 5% or more, since it has few of the long waves on which they rest.", "The sums over the modes are given whether or not the crystal survives to each temperature, and leave out anharmonicity, thermal expansion and the spins' part.", "An instability between the calculated wavevectors could be missed, as could a weak one to a uniform strain.", "The Debye temperature is that of a Debye spectrum with the same mean frequency, and can lie far from the usual one, which rests on the sound waves.", "The dispersion's lines are in the reciprocal axes of the conventional cell, and run from Γ up to the wave that doubles the primitive cell. A point with * is interpolated, which is least sure for the lowest branches, and can make a real mode imaginary. At ζ = 0 the longitudinal modes have their shift for that direction. On a superlattice under 10 Å across, a low mode with * can be off by half or more, as one was in our test of HfVGe.", "Wavevectors q are in the reciprocal axes of the conventional cell.", "The remaining notes are on the crystal's structure and ground state.", "In our tests on five chlorides and bromides, the gap in r²SCAN with a U was up to 1.5 eV too narrow. We have tested no fluoride, whose gap may be several eV too narrow.", "r²SCAN+U can choose the wrong magnetic order, or give one to a crystal that really has none."], "values": {"has_imaginary_modes": false, "highest_frequency_cm-1": 635, "optical_frequencies_at_gamma_cm-1": [39, 47, 58, 62, 73, 80, 87, 88, 93, 100, 107, 108, 108, 110, 114, 114, 115, 117, 124, 125, 126, 132, 133, 136, 140, 161, 171, 172, 184, 196, 197, 198, 203, 223, 224, 227, 229, 252, 252, 256, 256, 258, 266, 272, 272, 277, 283, 286, 292, 298, 300, 302, 308, 313, 318, 323, 333, 368, 368, 370, 373, 452, 459, 473, 477, 480, 487, 512, 514, 522, 525, 531, 531, 546, 551, 556, 569, 576, 588, 592, 632], "highest_longitudinal_frequency_at_gamma_cm-1": 635, "frequencies_at_zone_boundary_cm-1": {"q = (0, 0, 1/2)": [25, 25, 27, 27, 58, 58, 68, 68, 72, 72, 91, 91, 102, 102, 108, 108, 112, 112, 114, 114, 124, 124, 130, 130, 139, 139, 142, 142, 170, 170, 181, 181, 197, 197, 202, 202, 226, 226, 230, 230, 250, 250, 257, 257, 263, 263, 273, 273, 278, 278, 289, 289, 300, 300, 305, 305, 320, 320, 334, 334, 370, 370, 371, 371, 455, 455, 477, 477, 482, 482, 513, 513, 526, 526, 535, 535, 553, 553, 567, 567, 590, 590, 632, 632], "q = (1/2, 1/2, 0)": [56, 56, 65, 65, 72, 72, 88, 88, 89, 89, 95, 95, 110, 110, 110, 110, 118, 118, 124, 124, 138, 138, 141, 141, 153, 153, 157, 157, 166, 166, 169, 169, 179, 179, 186, 186, 219, 219, 222, 222, 244, 244, 245, 245, 257, 257, 259, 259, 281, 281, 288, 288, 305, 305, 310, 310, 319, 319, 329, 329, 374, 374, 383, 383, 466, 466, 470, 470, 515, 515, 516, 516, 528, 528, 529, 529, 553, 553, 556, 556, 578, 578, 586, 586], "q = (1/2, 1/2, 1/2)": [59, 59, 59, 59, 82, 82, 82, 82, 92, 92, 92, 92, 109, 109, 109, 109, 122, 122, 122, 122, 138, 138, 138, 138, 156, 156, 156, 156, 167, 167, 167, 167, 183, 183, 183, 183, 221, 221, 221, 221, 244, 244, 244, 244, 258, 258, 258, 258, 284, 284, 284, 284, 308, 308, 308, 308, 324, 324, 324, 324, 379, 379, 379, 379, 468, 468, 468, 468, 515, 515, 515, 515, 528, 528, 528, 528, 554, 554, 554, 554, 583, 583, 583, 583], "q = (0, 1/2, 0)": [61, 61, 72, 72, 73, 73, 76, 76, 80, 80, 87, 87, 101, 101, 116, 116, 120, 120, 126, 126, 129, 129, 139, 139, 140, 140, 155, 155, 172, 172, 185, 185, 192, 192, 194, 194, 218, 218, 226, 226, 252, 252, 255, 255, 268, 268, 270, 270, 281, 281, 288, 288, 297, 297, 305, 305, 308, 308, 327, 327, 365, 365, 374, 374, 463, 463, 480, 480, 492, 492, 514, 514, 516, 516, 531, 531, 556, 556, 575, 575, 587, 587, 613, 613], "q = (0, 1/2, 1/2)": [62, 62, 69, 69, 73, 73, 76, 76, 82, 82, 86, 86, 105, 105, 115, 115, 122, 122, 128, 128, 130, 130, 133, 133, 141, 141, 151, 151, 177, 177, 184, 184, 191, 191, 193, 193, 222, 222, 222, 222, 252, 252, 255, 255, 268, 268, 269, 269, 284, 284, 286, 286, 299, 299, 301, 301, 317, 317, 320, 320, 366, 366, 374, 374, 463, 463, 478, 478, 495, 495, 514, 514, 516, 516, 537, 537, 546, 546, 573, 573, 589, 589, 614, 614], "q = (1/2, 0, 0)": [67, 67, 72, 72, 78, 78, 82, 82, 84, 84, 92, 92, 104, 104, 109, 109, 116, 116, 122, 122, 123, 123, 132, 132, 152, 152, 153, 153, 161, 161, 172, 172, 177, 177, 184, 184, 226, 226, 232, 232, 246, 246, 250, 250, 252, 252, 259, 259, 283, 283, 294, 294, 297, 297, 306, 306, 316, 316, 334, 334, 370, 370, 373, 373, 459, 459, 465, 465, 513, 513, 519, 519, 526, 526, 538, 538, 551, 551, 559, 559, 583, 583, 596, 596], "q = (1/2, 0, 1/2)": [67, 67, 68, 68, 80, 80, 82, 82, 88, 88, 90, 90, 102, 102, 110, 110, 118, 118, 119, 119, 123, 123, 130, 130, 149, 149, 155, 155, 167, 167, 168, 168, 179, 179, 181, 181, 227, 227, 230, 230, 248, 248, 249, 249, 252, 252, 259, 259, 286, 286, 293, 293, 297, 297, 304, 304, 316, 316, 335, 335, 371, 371, 372, 372, 462, 462, 463, 463, 516, 516, 518, 518, 530, 530, 533, 533, 553, 553, 557, 557, 585, 585, 595, 595]}, "dispersion_cm-1": {"(ζ, 0, 0)": {"ζ = 0": [0, 0, 0, 39, 47, 58, 62, 73, 81, 88, 93, 95, 100, 107, 108, 110, 110, 114, 114, 117, 124, 124, 125, 130, 133, 136, 140, 151, 161, 171, 172, 184, 196, 197, 198, 204, 223, 224, 227, 229, 251, 252, 256, 256, 258, 271, 272, 273, 277, 286, 292, 293, 298, 300, 305, 308, 313, 318, 323, 333, 368, 368, 370, 378, 452, 459, 473, 477, 481, 487, 512, 515, 525, 531, 531, 546, 551, 551, 569, 576, 588, 592, 605, 632], "ζ = 1/4*": [38, 46, 54, 62, 63, 66, 70, 78, 80, 88, 93, 95, 102, 107, 109, 110, 114, 115, 118, 120, 123, 127, 130, 131, 138, 141, 143, 146, 164, 168, 172, 178, 186, 190, 192, 194, 224, 224, 229, 234, 246, 252, 252, 255, 257, 260, 264, 269, 274, 289, 292, 294, 297, 298, 303, 312, 314, 317, 322, 335, 370, 371, 372, 377, 457, 459, 464, 473, 493, 500, 514, 521, 524, 532, 536, 546, 547, 552, 574, 576, 576, 587, 602, 605], "ζ = 1/2": [67, 67, 72, 72, 78, 78, 82, 82, 84, 84, 92, 92, 104, 104, 109, 109, 116, 116, 122, 122, 123, 123, 132, 132, 152, 152, 153, 153, 161, 161, 172, 172, 177, 177, 184, 184, 226, 226, 232, 232, 246, 246, 250, 250, 252, 252, 259, 259, 283, 283, 294, 294, 297, 297, 306, 306, 316, 316, 334, 334, 370, 370, 373, 373, 459, 459, 465, 465, 513, 513, 519, 519, 526, 526, 538, 538, 551, 551, 559, 559, 583, 583, 596, 596]}, "(0, ζ, 0)": {"ζ = 0": [0, 0, 0, 39, 47, 58, 62, 73, 80, 87, 88, 93, 100, 108, 108, 110, 114, 114, 115, 115, 122, 125, 126, 132, 133, 135, 140, 149, 161, 172, 184, 189, 196, 198, 198, 203, 223, 224, 229, 232, 251, 252, 256, 257, 258, 266, 271, 272, 277, 283, 289, 292, 298, 302, 302, 308, 313, 318, 323, 334, 368, 368, 370, 373, 453, 459, 473, 477, 480, 487, 512, 515, 522, 525, 531, 546, 551, 555, 569, 576, 588, 592, 610, 635], "ζ = 1/4*": [34, 41, 52, 55, 62, 66, 70, 76, 86, 89, 89, 92, 99, 107, 110, 112, 113, 114, 116, 120, 121, 126, 132, 136, 142, 145, 145, 153, 165, 178, 180, 187, 192, 194, 196, 198, 218, 224, 224, 231, 252, 254, 255, 258, 263, 268, 271, 274, 275, 280, 288, 291, 297, 299, 304, 307, 310, 313, 323, 331, 365, 369, 372, 374, 457, 461, 478, 482, 482, 486, 512, 515, 519, 523, 529, 544, 545, 568, 574, 575, 587, 595, 601, 623], "ζ = 1/2": [61, 61, 72, 72, 73, 73, 76, 76, 80, 80, 87, 87, 101, 101, 116, 116, 120, 120, 126, 126, 129, 129, 139, 139, 140, 140, 155, 155, 172, 172, 185, 185, 192, 192, 194, 194, 218, 218, 226, 226, 252, 252, 255, 255, 268, 268, 270, 270, 281, 281, 288, 288, 297, 297, 305, 305, 308, 308, 327, 327, 365, 365, 374, 374, 463, 463, 480, 480, 492, 492, 514, 514, 516, 516, 531, 531, 556, 556, 575, 575, 587, 587, 613, 613]}, "(0, 0, ζ)": {"ζ = 0": [0, 0, 0, 39, 47, 58, 62, 73, 80, 87, 88, 93, 100, 107, 108, 109, 110, 114, 115, 117, 124, 125, 126, 132, 133, 134, 136, 146, 171, 172, 179, 184, 196, 197, 199, 203, 223, 227, 229, 231, 251, 252, 256, 256, 258, 266, 271, 272, 277, 283, 286, 292, 298, 300, 302, 308, 318, 323, 333, 335, 368, 368, 371, 373, 452, 459, 473, 477, 480, 487, 512, 515, 522, 528, 531, 539, 551, 555, 565, 569, 588, 592, 628, 632], "ζ = 1/4*": [13, 14, 30, 35, 40, 63, 64, 71, 77, 80, 89, 95, 102, 103, 108, 108, 111, 112, 114, 117, 123, 125, 129, 131, 135, 137, 139, 145, 168, 175, 177, 184, 197, 197, 200, 203, 224, 228, 228, 231, 250, 251, 257, 257, 260, 265, 272, 272, 277, 281, 287, 291, 299, 301, 303, 307, 318, 322, 334, 334, 368, 369, 371, 372, 453, 458, 474, 478, 479, 485, 512, 514, 523, 528, 532, 538, 552, 555, 565, 569, 589, 592, 630, 633], "ζ = 1/2": [25, 25, 27, 27, 58, 58, 68, 68, 72, 72, 91, 91, 102, 102, 108, 108, 112, 112, 114, 114, 124, 124, 130, 130, 139, 139, 142, 142, 170, 170, 181, 181, 197, 197, 202, 202, 226, 226, 230, 230, 250, 250, 257, 257, 263, 263, 273, 273, 278, 278, 289, 289, 300, 300, 305, 305, 320, 320, 334, 334, 370, 370, 371, 371, 455, 455, 477, 477, 482, 482, 513, 513, 526, 526, 535, 535, 553, 553, 567, 567, 590, 590, 632, 632]}}, "density_of_states": {"bin_width_cm-1": 40, "percent_of_modes": [1, 8, 13, 12, 9, 5, 10, 11, 3, 5, 0, 5, 5, 7, 6, 1]}, "mean_frequency_cm-1": 275, "mean_frequency_by_element_cm-1": {"Ba": 95, "Cr": 345, "F": 296}, "debye_temperature_of_the_mean_frequency_K": 527, "widest_gap_cm-1": 69, "branch_groups": [{"branches": 36, "range_cm-1": [0, 204], "kinetic_energy_percent": {"F": 55, "Ba": 33, "Cr": 12}}, {"branches": 4, "range_cm-1": [217, 234], "kinetic_energy_percent": {"F": 97}}, {"branches": 20, "range_cm-1": [243, 336], "kinetic_energy_percent": {"F": 90}}, {"branches": 4, "range_cm-1": [364, 383], "kinetic_energy_percent": {"F": 78, "Cr": 22}}, {"branches": 20, "range_cm-1": [452, 635], "kinetic_energy_percent": {"F": 75, "Cr": 25}}], "zero_point_energy_meV_per_atom": 51.1, "vibrational_free_energy_meV_per_atom": {"50 K": 51, "100 K": 48, "200 K": 35, "298 K": 13, "600 K": -94, "1000 K": -293}, "vibrational_entropy_J_per_K_mol_atoms": {"50 K": 2.4, "100 K": 7.7, "200 K": 17.7, "298 K": 25.5, "600 K": 41.3, "1000 K": 53.7}, "isochoric_heat_capacity_J_per_K_mol_atoms": {"50 K": 4.8, "100 K": 10.9, "200 K": 17.8, "298 K": 21.0, "600 K": 23.8, "1000 K": 24.5}, "isochoric_specific_heat_at_298_K_J_per_g_K": 0.516, "mean_on_site_force_constant_N_per_m": {"Ba": 89, "Cr": 474, "F": 125}, "rms_displacement_along_one_axis_at_298_K_Å": {"Ba": 0.097, "Cr": 0.083, "F": 0.117}, "rms_displacement_along_one_axis_at_0_K_Å": {"Ba": 0.039, "Cr": 0.04, "F": 0.065}, "rms_displacement_by_axis_at_298_K_Å": {"Ba": {"a": 0.103, "b": 0.097, "c": 0.091}, "Cr": {"a": 0.086, "b": 0.084, "c": 0.078}, "F": {"a": 0.122, "b": 0.117, "c": 0.112}}}, "structure": {"cell": {"a": 4.911, "b": 5.71, "c": 13.941}, "sites": [["Ba", "4a", 0.2284, 0.1592, 0.1583], ["Cr", "4a", 0.1727, 0.1459, 0.4156], ["F", "4a", 0.0139, 0.8702, 0.0021], ["F", "4a", 0.0236, 0.8954, 0.4862], ["F", "4a", 0.1282, 0.6506, 0.1684], ["F", "4a", 0.174, 0.0743, 0.8297], ["F", "4a", 0.1937, 0.6019, 0.8393]], "relaxed_in": "r²SCAN+U (U = 1 eV on Cr)", "starting_structure": "a calculated one from the Materials Project"}, "ground_state": {"method": "r²SCAN+U", "program": "dft", "energy_above_hull_meV_per_atom": 0, "magnetic_order": "antiferromagnetic"}, "notes_on_the_results": {"notes": ["The zone's boundary is listed only where a wave doubles the cell. The softest mode there has 47% of its kinetic energy on Ba, 34% on F and 19% on Cr, and moves the atoms mostly along a.", "The forces are those of its calculated antiferromagnetic order at 0 K."]}, "run_times": {"this_property": ["r²SCAN+U single point, 192 runs (spin-polarised): from 20 s (28 atoms, 32 k-points) to 74 s (56 atoms, 16 k-points) on 16 vCPUs (AMD EPYC), summing to 2.3 h.", "PBEsol+U single point (28 atoms, 24 k-points, spin-polarised): 30 s on 4 vCPUs (AMD EPYC).", "PBEsol+U single point (28 atoms, 100 k-points, spin-polarised): 37 s on 16 vCPUs (AMD EPYC).", "PBEsol+U relaxation (28 atoms, 24 k-points, spin-polarised, 5 steps): 25 s on 16 vCPUs (AMD EPYC).", "PBEsol+U single point with band energies, 2 runs (28 atoms, 100 k-points, spin-polarised): 89 s (bands at 57 k-points) and 1.8 min (bands at 109 k-points) on 16 vCPUs (AMD EPYC).", "PBEsol+U DFPT permittivity and Born charges with their ground state (28 atoms, 24 k-points, spin-polarised): 8.0 min on 16 vCPUs (AMD EPYC).", "phonopy, phonon spectrum and thermal properties from given force constants (28 atoms): 6 s on 4 vCPUs (AMD EPYC).", "phonopy, phonon density of states from given force constants (28 atoms): 3 s on 4 vCPUs (AMD EPYC).", "phonopy, phonon dispersion from given force constants (28 atoms): 2 s on 4 vCPUs (Intel Xeon).", "Together these used 40 vCPU-hours."]}}